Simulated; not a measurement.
{"formula": "As2P", "space_group": "P1", "property": "refractive index and optical absorption", "method": {"name": "r²SCAN by independent particles, moved to HSE06's gap, without excitons, local fields, phonons or spin–orbit coupling", "program": "dft", "known_error": "In our tests on 54 crystals with direct gaps over 1.2 eV, it missed the refractive index measured below the gap by 3% on average, while Abbe numbers were about a quarter too high, and absorption near the edge was often only half the measured."}, "notes": ["The onsets share the error of HSE06's gap. In our tests on 150 semiconductors to which it gave 1 to 4 eV, HSE06 missed the measured gap by 0.3 eV on average, and was up to about 1 eV too narrow in ionic ones.", "Coordinates of k are in the reciprocal axes of the conventional cell."], "values": {"refractive_index_at_long_wavelengths": 3.6, "electronic_permittivity": 13.0, "refractive_index_at_589_nm": 4.54, "refractive_index_at_589_nm_by_polarisation": {"at 44° from b": 4.11, "at 25° from c": 4.25, "at 7° from a": 5.18}, "birefringence_at_long_wavelengths": 0.402, "birefringence_at_589_nm": 1.069, "abbe_number": null, "onset_of_direct_absorption_at_1_per_μm_eV": 1.39, "onset_above_band_gap_eV": 0.32, "onset_of_direct_absorption_at_10_per_μm_eV": 1.94, "direct_absorption_at_589_nm_per_μm": 18, "efficiency_of_an_ideal_solar_cell_0.5_μm_thick_by_direct_absorption_percent": 23.7}, "structure": {"cell": {"a": 5.046, "b": 5.837, "c": 5.847, "alpha": 110.35, "beta": 106.21, "gamma": 107.22}, "sites": [["As", "1a", 0, 0, 0], ["As", "1a", 0.1992, 0.8985, 0.6466], ["As", "1a", 0.4364, 0.4371, 0.3532], ["As", "1a", 0.7426, 0.1939, 0.473], ["P", "1a", 0.2568, 0.5302, 0.6934], ["P", "1a", 0.7166, 0.2312, 0.879]], "relaxed_in": "r²SCAN", "starting_structure": "a calculated one from the Alexandria database"}, "ground_state": {"method": "r²SCAN", "program": "dft", "energy_above_hull_meV_per_atom": 59, "magnetic_order": "none"}, "notes_on_the_results": {"notes": ["Every transition is moved up by 0.36 eV, which makes the least direct gap 1.20 eV, as in HSE06. The band gap in HSE06 is 1.08 eV, and without phonons nothing is absorbed between the two.", "The transition across r²SCAN's least direct gap, at the zone-boundary point k = (−0.5, 0.5, 0.5), is weak: its Kane energy 2|p|²/m is 0.76 eV, as a mean over polarisations. The first transition at that point whose mean Kane energy is 1 eV or more lies 2.25 eV higher.", "Some polarisation reaches 1 per μm at 1.26 eV, and at 1.77 eV all of them do, a spread of 0.51 eV. The first polarisation lies at 50° from c and the last along a, 89° apart.", "Up to 8 eV, the mean ε₂, smoothed by 0.1 eV, has peaks of 13 at 2.6 eV and 19 at 4.3 eV.", "Light of 589 nm lies above the direct gap, so the index there is the real part of a complex one, which we haven't tested and which can change fast with the wavelength. The mean index doesn't rise from 656 nm to 486, where it is 4.51 and 4.16, so it has no Abbe number.", "Sunlight (AM1.5G) offers 44.7 mA/cm² above the band gap of 1.08 eV, of which a film 500 nm thick on a mirror, with no reflection at its front, absorbs 33.2 by direct transitions. With only the radiative loss of a perfect absorber with that gap, a film's efficiency would be 23.7%.", "The remaining notes are on the crystal's structure and ground state.", "Another structure of this formula, one from Alexandria in space group Cm, whose strongest bonds, judged by their lengths, form layers, lies 21 meV per atom below the crystal.", "At its size, the gap in r²SCAN is typically 20 to 40% too narrow, by our tests, and can be under half the real one."]}, "run_times": {"this_property": ["HSE06 single point with band energies (6 atoms, 120 k-points, bands at 7 k-points): 24 s on 16 vCPUs (AMD EPYC).", "r²SCAN single point with independent-particle optics (6 atoms, 252 k-points, 62 bands, k·p interpolation between the k-points): 56 s on 4 vCPUs (AMD EPYC).", "r²SCAN single point with independent-particle optics (6 atoms, 252 k-points, 1 k-point for the optics, 10 empty bands): 22 s on 4 vCPUs (AMD EPYC).", "Together these used 12 vCPU-minutes."]}}